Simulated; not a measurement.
{"formula": "La4Ni3C5", "space_group": "C2/m", "property": "Bader charges", "method": {"name": "r²SCAN, with Bader's analysis of the density", "program": "our DFT code", "known_error": "In our tests on over 100 crystals, our DFT code's and VASP's mean charges of an element differed by 0.01 e in the median, and by about 0.3 e at most, in perchlorates, where our DFT code's match a calculation with all the electrons."}, "notes": ["Sites are numbered by element in the order of the structure's list, and are given only where an element's atoms differ by 0.05 e or more.", "A Bader charge is not an oxidation state: in a salt it's usually smaller, and in an alloy it also counts how the atoms share the space.", "Our own script averages the atoms' charges, and gives any maximum of the density on a bond between two like atoms of a non-metal or metalloid to those atoms.", "Electrons between the atoms, as in an electride, count as an atom's unless the density has a maximum there."], "values": {"mean_charges_e": {"La": 1.47, "Ni": -0.16, "C": -1.08}, "charges_of_unlike_sites_e": {"La1": 1.52, "La2": 1.43, "Ni1": -0.09, "Ni2": -0.2, "C1": -1.27, "C2": -1.07, "C3": -1.0}, "mean_basin_volumes_Å3": {"La": 22.3, "Ni": 16.4, "C": 12.8}}, "structure": {"cell": {"a": 11.852, "b": 3.84, "c": 9.492, "beta": 110.73}, "sites": [["La", "4i", 0.1032, 0, 0.4059], ["La", "4i", 0.2588, 0, 0.8368], ["Ni", "2a", 0, 0, 0], ["Ni", "4i", 0.4532, 0, 0.1631], ["C", "2b", 0, 0.5, 0], ["C", "4i", 0.3069, 0, 0.3779], ["C", "4i", 0.3951, 0, 0.3201]], "relaxed_in": "r²SCAN", "starting_structure": "a calculated one from the Alexandria database"}, "ground_state": {"method": "r²SCAN", "program": "our DFT code", "energy_above_hull_meV_per_atom": 0, "magnetic_order": "none"}, "run_times": {"this_property": ["Our DFT code, r²SCAN single point with Bader charges (12 atoms, 432 k-points): 27 s on 16 vCPUs (AMD EPYC)."]}}